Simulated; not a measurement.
{"material": "amorphous SiO₂/largely crystalline HfO₂ with an oxide layer of 75% Ca and 25% Nb", "family": "dipole layers between amorphous silica and largely crystalline hafnia", "design": {"dopant": "Nb", "codopant": "Ca", "share": 75}, "added_cations_1e14_per_cm2": {"Ca": 5.44, "Nb": 1.81}, "method": "Learned potentials made this structure. NEP89 quenched the two films, and PET-MAD relaxed them, and then, with every mass set to 25 u, melted the middle of the stack at 5000 K, held it at 3200 K for 4.5 ps, cooled it to 1400 K in 9 ps and then to 100 K, and relaxed it. r²SCAN at 500 eV (PAW, Γ point, dipole correction) then relaxed it for up to 12 steps, towards 0.12 eV/Å. Atoms tagged 0 stayed where the potentials put them, and those tagged 2 moved as one body. The undoped stacks' and crystalline oxides' values were calculated beforehand in the DFT code, with the same PAW files. A threshold shift is the vacuum step of a blank, which is the same stack with a layer of HfO₂, less this stack's.", "check_against_measurements": "This method missed its check: for six elements, differences between mean shifts were 0.32 V off, where 0.25 was allowed and predicting no change gives 0.44. That supports a large change's direction, and not its size. The other quantities are unchecked. No measured shift was compared for Ca. No measured shift was compared for Nb.", "limits": "There is no silicon channel, gate metal or fixed charge, and the layer was put at the interface by hand. The potentials have no explicit long-range electrostatics. PET-MAD's energies favour large dipoles more than r²SCAN's do, so it probably exaggerates differences between layers. The slab's free faces can set its gap. The melt's height is fixed by an assumed volume for each oxide, which the added thickness mostly repeats.", "note": "This is one small glass. Its step scatters from glass to glass by 0.6 to 1.2 V, depending on the layer, so only the mean of many is a prediction. A state's shares are as the DFT code divides it among the atoms, and another division would give other shares.", "zero_of_the_shifts": "The blank only adds HfO₂ to HfO₂, which should shift nothing, yet its vacuum step lies 0.26 ± 0.05 V from that of the stack with no layer, for an unknown cause. So the zero of these shifts is unsure by about that much, and those from the blank were mostly more negative than the measured ones.", "threshold_shift_of_all_cells_V": {"mean": -0.777, "standard_error": 0.077, "cells": 128, "mean_from_the_stack_with_no_layer": -0.513}, "r2SCAN": {"vacuum_step_hafnia_less_silica_eV": -0.49, "slab_gap_eV": 3.261, "highest_filled_state_shares": {"Si": 0.04, "O": 0.94, "Hf": 0.0, "Ca": 0.01, "Nb": 0.0}, "lowest_empty_state_shares": {"Si": 0.01, "O": 0.33, "Hf": 0.07, "Ca": 0.02, "Nb": 0.58}, "threshold_shift_V": 0.094, "largest_force_left_eV_per_angstrom": 0.064, "dopants": {"Ca": {"effective_coordination_number": 5.44, "oxygen_bond_angstrom": 2.39, "share_of_its_oxygens_on_Si": 0.48, "share_of_its_oxygens_on_Hf": 0.52}, "Nb": {"effective_coordination_number": 4.73, "oxygen_bond_angstrom": 1.944, "share_of_its_oxygens_on_Si": 0.22, "share_of_its_oxygens_on_Hf": 0.56}}, "Si_O_Si_bridges": 42, "oxygens_on_one_Si": 12, "O_O_bonds": 0}, "structure_from_the_learned_potentials": {"cell_angstrom": [10.5, 10.5, 30.0], "elements": "Si O O Si Si Si Si O O Si Si O Si O O O O O O Si O O Si O O O O Si O Si O Si O O O O O O Si O O O Si O Si O Si Si O Si O Si Si O O Si O O O O O O O Si O Si O O O O O O O O O O Hf O O O O O O Hf Hf O Hf Hf Hf Hf O Hf O O Hf Hf Hf O O O O O O Hf Hf O O O O O O O Hf O O Hf O O O O O Hf O Hf O O O O O O O Hf O Hf O Hf Hf O O O Hf O Hf Hf Ca Nb Ca O Ca O Ca O O O O O Ca Nb O O Ca O O", "tags": "1110011111001010100011011001101010001010101110000111001010011011011101011112112112111111121112112111212211211121221112212111221212211211211122111111111111111111111", "positions_angstrom": [[9.603, 1.589, 13.612], [3.357, 4.772, 10.71], [2.674, 9.35, 13.121], [3.596, 3.694, 6.693], [5.059, 10.08, 8.512], [5.078, 3.304, 14.164], [0.711, 5.666, 12.777], [9.251, 0.954, 12.146], [6.591, 3.349, 13.649], [1.27, 8.536, 13.102], [6.963, 6.134, 8.28], [6.933, 4.547, 8.57], [9.645, 10.123, 11.239], [4.485, 0.013, 5.302], [4.157, 6.102, 12.948], [4.47, 0.942, 7.816], [9.066, 0.626, 14.79], [0.477, 1.61, 7.96], [4.698, 9.013, 7.365], [1.615, 8.083, 7.151], [0.212, 9.386, 12.174], [10.024, 5.825, 9.424], [4.222, 6.594, 6.645], [0.016, 4.733, 11.651], [8.293, 3.927, 10.573], [10.227, 4.294, 7.302], [6.672, 10.283, 8.679], [4.379, 6.254, 14.6], [4.106, 3.412, 12.856], [5.058, 1.201, 6.299], [7.938, 5.376, 14.952], [3.952, 9.093, 5.901], [10.193, 0.136, 9.82], [4.401, 7.62, 5.365], [2.312, 8.982, 5.942], [0.42, 6.954, 7.079], [8.495, 9.06, 10.794], [8.428, 6.353, 7.577], [3.04, 3.625, 9.583], [5.656, 6.439, 7.388], [0.689, 8.363, 14.595], [4.059, 3.789, 8.24], [4.774, 1.352, 10.722], [3.394, 2.192, 10.309], [7.238, 3.246, 9.53], [4.502, 2.638, 5.848], [7.608, 0.792, 7.78], [0.862, 3.185, 7.777], [8.03, 2.126, 8.652], [7.612, 7.695, 10.959], [7.768, 6.422, 19.037], [9.31, 5.19, 10.731], [9.959, 5.845, 7.818], [2.048, 3.235, 6.676], [8.59, 6.459, 11.482], [10.395, 0.1, 8.213], [6.923, 7.138, 9.58], [1.39, 3.783, 9.203], [3.802, 5.15, 6.044], [4.565, 10.298, 10.03], [4.824, 0.854, 12.234], [8.996, 0.065, 7.351], [1.842, 5.059, 17.916], [3.4, 4.797, 12.334], [0.916, 9.347, 7.952], [7.797, 3.8, 14.636], [5.995, 2.391, 10.219], [5.394, 7.49, 14.715], [6.688, 1.162, 6.464], [1.359, 7.092, 12.288], [2.917, 7.122, 7.56], [6.689, 7.95, 12.213], [1.122, 1.947, 17.867], [9.842, 2.335, 19.753], [8.856, 10.22, 20.194], [6.781, 0.23, 24.698], [7.89, 5.395, 17.087], [2.506, 0.879, 15.716], [8.711, 6.006, 23.058], [1.309, 0.758, 20.454], [10.47, 3.707, 16.444], [9.975, 3.966, 22.316], [4.69, 1.961, 14.973], [6.866, 10.078, 19.808], [0.175, 3.835, 18.491], [6.523, 8.384, 20.791], [10.326, 0.396, 18.91], [5.913, 6.086, 19.688], [0.242, 2.342, 21.471], [5.309, 5.806, 23.567], [0.354, 8.884, 19.713], [5.662, 2.182, 21.69], [2.868, 10.476, 18.071], [3.622, 9.398, 23.526], [3.678, 9.004, 19.246], [10.324, 5.924, 21.785], [7.648, 7.584, 22.352], [3.77, 0.092, 20.597], [4.126, 2.302, 17.764], [6.45, 0.945, 16.694], [6.694, 4.808, 24.541], [7.41, 3.396, 16.19], [0.414, 7.507, 22.822], [5.541, 9.849, 23.507], [2.122, 6.343, 19.426], [3.804, 5.316, 19.944], [7.455, 2.673, 22.608], [6.24, 6.002, 21.738], [1.654, 3.388, 20.028], [3.032, 7.81, 20.883], [2.033, 2.469, 22.442], [7.643, 8.94, 18.134], [2.786, 0.541, 22.27], [6.107, 7.877, 23.678], [9.028, 3.075, 13.892], [5.892, 8.216, 16.712], [5.321, 9.987, 18.404], [6.427, 0.262, 21.89], [4.667, 4.093, 22.544], [9.167, 7.518, 20.951], [3.555, 6.538, 24.07], [3.036, 4.073, 21.474], [2.343, 7.83, 18.187], [9.275, 7.811, 18.763], [8.59, 9.264, 22.969], [9.934, 0.798, 22.413], [8.669, 1.174, 17.897], [8.946, 2.393, 24.647], [7.477, 8.733, 15.573], [1.882, 5.632, 22.035], [4.502, 1.284, 23.094], [8.383, 10.29, 16.416], [6.095, 4.328, 18.61], [8.224, 0.922, 23.528], [8.648, 3.982, 18.375], [10.229, 9.289, 21.679], [8.348, 4.049, 23.743], [10.117, 9.598, 17.308], [4.104, 2.614, 20.499], [6.558, 1.686, 19.829], [2.505, 7.665, 22.825], [1.5, 9.596, 22.574], [7.162, 2.587, 18.101], [2.834, 1.661, 19.229], [0.963, 5.912, 15.852], [4.523, 0.788, 16.612], [8.387, 7.282, 13.918], [9.555, 6.601, 17.177], [2.89, 1.13, 13.33], [3.148, 6.48, 15.597], [4.885, 8.969, 12.846], [0.158, 5.769, 19.761], [0.71, 1.827, 13.947], [4.932, 7.5, 18.666], [6.139, 6.278, 16.889], [2.498, 3.607, 15.587], [1.987, 9.123, 16.224], [1.264, 2.4, 15.799], [4.389, 9.487, 16.008], [4.906, 4.704, 15.011], [4.051, 4.669, 17.188], [10.262, 5.894, 14.004], [1.991, 4.708, 13.099]]}, "structure_after_r2SCAN": {"cell_angstrom": [10.5, 10.5, 30.0], "elements": "Si O O Si Si Si Si O O Si Si O Si O O O O O O Si O O Si O O O O Si O Si O Si O O O O O O Si O O O Si O Si O Si Si O Si O Si Si O O Si O O O O O O O Si O Si O O O O O O O O O O Hf O O O O O O Hf Hf O Hf Hf Hf Hf O Hf O O Hf Hf Hf O O O O O O Hf Hf O O O O O O O Hf O O Hf O O O O O Hf O Hf O O O O O O O Hf O Hf O Hf Hf O O O Hf O Hf Hf Ca Nb Ca O Ca O Ca O O O O O Ca Nb O O Ca O O", "tags": "1110011111001010100011011001101010001010101110000111001010011011011101011112112112111111121112112111212211211121221112212111221212211211211122111111111111111111111", "positions_angstrom": [[9.552, 1.432, 13.653], [3.376, 4.721, 10.692], [2.71, 9.088, 13.387], [3.596, 3.694, 6.693], [5.059, 10.08, 8.512], [4.98, 3.177, 14.174], [0.708, 5.581, 12.77], [9.22, 0.72, 12.229], [6.497, 3.28, 13.677], [1.237, 8.496, 13.014], [6.963, 6.134, 8.28], [6.933, 4.547, 8.57], [9.768, 10.041, 11.221], [4.485, 0.013, 5.302], [4.172, 5.97, 12.93], [4.47, 0.942, 7.816], [9.059, 0.52, 14.885], [0.477, 1.61, 7.96], [4.698, 9.013, 7.365], [1.615, 8.083, 7.151], [0.66, 9.556, 11.886], [9.98, 5.792, 9.436], [4.222, 6.594, 6.645], [0.0, 4.652, 11.651], [8.273, 3.858, 10.58], [10.227, 4.294, 7.302], [6.672, 10.283, 8.679], [4.253, 6.112, 14.585], [4.053, 3.285, 12.838], [5.058, 1.201, 6.299], [7.957, 5.216, 14.982], [3.952, 9.093, 5.901], [10.084, 0.176, 9.788], [4.401, 7.62, 5.365], [2.312, 8.982, 5.942], [0.42, 6.954, 7.079], [8.746, 8.83, 10.902], [8.428, 6.353, 7.577], [3.038, 3.589, 9.569], [5.656, 6.439, 7.388], [0.328, 8.462, 14.339], [4.059, 3.789, 8.24], [4.746, 1.312, 10.724], [3.367, 2.147, 10.283], [7.209, 3.226, 9.525], [4.502, 2.638, 5.848], [7.608, 0.792, 7.78], [0.862, 3.185, 7.777], [8.03, 2.126, 8.652], [7.653, 7.614, 11.014], [7.713, 6.19, 19.03], [9.289, 5.116, 10.742], [9.959, 5.845, 7.818], [2.048, 3.235, 6.676], [8.529, 6.317, 11.554], [10.395, 0.1, 8.213], [6.967, 7.116, 9.602], [1.39, 3.783, 9.203], [3.802, 5.15, 6.044], [4.537, 10.277, 10.012], [4.763, 0.79, 12.233], [8.996, 0.065, 7.351], [1.816, 4.723, 17.936], [3.402, 4.689, 12.307], [0.916, 9.347, 7.952], [7.736, 3.656, 14.65], [5.967, 2.362, 10.215], [5.328, 7.272, 14.784], [6.688, 1.162, 6.464], [1.247, 7.036, 12.239], [2.917, 7.122, 7.56], [6.713, 7.983, 12.22], [1.056, 1.654, 17.859], [9.779, 2.036, 19.76], [8.793, 9.85, 20.127], [6.726, -0.075, 24.681], [7.847, 5.173, 17.119], [2.473, 0.651, 15.654], [8.656, 5.701, 23.041], [1.243, 0.46, 20.437], [10.388, 3.411, 16.465], [9.92, 3.661, 22.299], [4.638, 1.817, 14.976], [6.779, 9.789, 19.785], [0.11, 3.536, 18.517], [6.451, 8.075, 20.76], [10.271, 0.113, 18.897], [5.854, 5.872, 19.686], [0.193, 2.039, 21.475], [5.254, 5.502, 23.55], [0.344, 8.571, 19.721], [5.604, 1.888, 21.68], [2.77, 10.195, 18.014], [3.567, 9.093, 23.509], [3.556, 8.723, 19.195], [10.267, 5.618, 21.774], [7.593, 7.28, 22.334], [3.694, -0.222, 20.566], [4.054, 2.046, 17.769], [6.388, 0.736, 16.692], [6.639, 4.503, 24.524], [7.34, 3.212, 16.195], [0.359, 7.202, 22.805], [5.486, 9.544, 23.49], [2.045, 6.066, 19.407], [3.747, 5.037, 19.927], [7.4, 2.368, 22.591], [6.186, 5.701, 21.72], [1.598, 3.07, 20.026], [2.957, 7.511, 20.853], [1.978, 2.164, 22.425], [7.534, 8.68, 18.092], [2.731, 0.236, 22.253], [6.052, 7.572, 23.661], [8.932, 2.906, 13.868], [5.855, 7.998, 16.737], [5.225, 9.717, 18.377], [6.372, -0.043, 21.873], [4.612, 3.788, 22.527], [9.115, 7.212, 20.94], [3.5, 6.233, 24.052], [2.985, 3.776, 21.447], [2.271, 7.51, 18.121], [9.216, 7.585, 18.754], [8.535, 8.959, 22.952], [9.879, 0.493, 22.396], [8.61, 0.935, 17.914], [8.891, 2.088, 24.63], [7.388, 8.576, 15.529], [1.827, 5.327, 22.018], [4.447, 0.979, 23.077], [8.31, 10.084, 16.42], [6.05, 4.086, 18.626], [8.168, 0.617, 23.511], [8.594, 3.733, 18.4], [10.18, 8.979, 21.674], [8.293, 3.744, 23.726], [9.988, 9.307, 17.333], [4.036, 2.289, 20.495], [6.511, 1.399, 19.82], [2.45, 7.36, 22.808], [1.445, 9.291, 22.557], [7.115, 2.35, 18.113], [2.768, 1.354, 19.212], [0.933, 5.473, 15.906], [4.458, 0.584, 16.563], [8.548, 7.186, 14.012], [9.53, 6.367, 17.18], [2.767, 0.923, 13.24], [2.931, 6.444, 15.432], [5.004, 8.92, 13.13], [0.104, 5.446, 19.748], [0.659, 1.683, 13.93], [4.848, 7.25, 18.648], [6.102, 6.054, 16.911], [2.404, 3.388, 15.609], [2.018, 8.772, 15.959], [1.209, 2.134, 15.812], [4.387, 9.304, 15.941], [4.72, 4.555, 15.047], [4.042, 4.373, 17.275], [10.321, 5.76, 14.051], [1.992, 4.635, 13.063]]}, "run_times": ["melt and quench of 2 cells with the learned potential PET-MAD, 64 runs (163 atoms): 3,437 to 7,328 s each on 4 vCPUs (AMD EPYC).", "r²SCAN relaxation, 128 runs (163 atoms): 124 to 927 s each on 16 vCPUs (AMD EPYC, Intel Xeon).", "HSE06 single point, 4 runs (163 atoms): 582 to 1,084 s each on 16 vCPUs (AMD EPYC, Intel Xeon)."]}